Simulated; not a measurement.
{"formula": "K4Mg2SnGe", "space_group": "Amm2", "property": "electric field gradients and quadrupole couplings", "method": {"name": "r²SCAN", "program": "dft", "known_error": "In our tests on 74 crystals, 83 quadrupole couplings of various elements lay typically 10% from the measured ones, and within 25% four times in five, though small ones can be far off."}, "notes": ["The gradients are for atoms at rest. Vzz is the tensor's principal value of largest size. A coupling is the size of eQVzz/h, for the isotope's tabulated quadrupole moment Q (Stone, IAEA, INDC(NDS)-0833, 2021). A site's number counts its element's sites in the structure's order.", "Spin–orbit coupling is left out, which can move the gradients at and beside Sn. In our tests it moved some heavy elements' by next to nothing, and Bi's in Bi₂Se₃ by over half."], "caution": "The crystal's structure or ground state is in some doubt; see the notes after the results.", "structure": {"cell": {"a": 6.409, "b": 10.838, "c": 8.538}, "sites": [["K", "4d", 0, 0.1682, 0], ["K", "4e", 0.5, 0.1716, 0.2679], ["Mg", "4c", 0.2566, 0, 0.6478], ["Sn", "2a", 0, 0, 0.3847], ["Ge", "2b", 0.5, 0, 0.8912]], "relaxed_in": "r²SCAN", "starting_structure": "a calculated one from the Open Quantum Materials Database"}, "values": {"sites": {"K1": {"Vzz_1e21_V_per_m2": -1.09, "asymmetry": 0.29, "isotope": "39K", "quadrupole_coupling_size_MHz": 1.6, "highest_NQR_line_MHz": 0.81}, "K2": {"Vzz_1e21_V_per_m2": -1.13, "asymmetry": 0.44, "isotope": "39K", "quadrupole_coupling_size_MHz": 1.65, "highest_NQR_line_MHz": 0.851}, "Mg": {"Vzz_1e21_V_per_m2": -4.21, "asymmetry": 0.07, "Vzz_axis": "along its bonds to Ge and Sn", "isotope": "25Mg", "quadrupole_coupling_size_MHz": 20.3, "highest_NQR_line_MHz": 6.07}, "Sn": {"Vzz_1e21_V_per_m2": 3.44, "asymmetry": 0.24}, "Ge": {"Vzz_1e21_V_per_m2": -1.67, "asymmetry": 0.42, "isotope": "73Ge", "quadrupole_coupling_size_MHz": 7.91, "highest_NQR_line_MHz": 1.3}}}, "ground_state": {"method": "r²SCAN", "program": "dft", "energy_above_hull_meV_per_atom": 23, "magnetic_order": "none"}, "notes_on_the_results": {"notes": ["Among the atoms of Mg, Vzz lies along 2 different directions.", "The remaining notes are on the crystal's structure and ground state.", "In r²SCAN, a gap as narrow as this crystal's is often half the real one, or less."]}, "run_times": {"this_property": ["r²SCAN single point with electric field gradients (8 atoms, 144 k-points): 23 s on 4 vCPUs (Intel Xeon)."]}}